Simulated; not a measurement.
{"material": "amorphous Ti₀.₉Y₀.₁O₁.₉₅ on 4H-SiC", "family": "amorphous insulators on GaN and silicon carbide", "design": {"channel": "4H-SiC", "host": "Ti", "guest": "Y", "share": 0.1, "nitrogen": 0}, "what": "one cell of amorphous Ti₀.₉Y₀.₁O₁.₉₅", "formula": "Ti32Y4O70", "method": "Quenched from the melt with the learned potential PET-MAD, which also gave the vibrations, and relaxed with its cell in r²SCAN (our DFT code). The gap with vibrations is from one snapshot, so its difference from the gap at rest is noisy. A gap is at Γ. It passes over one filled level for every 20 anions, and up to as many empty ones that are spread over fewer than ten atoms. The number of empty levels that are passed over is 0 in r²SCAN, 0 in HSE06, and in dielectric-dependent PBE0 0 at rest and 2 in the snapshot. So those four gaps may not all end on the same level. With no empty level passed over in each, and the same filled ones, the gaps would be 3.44, 4.62, 5.19 and 4.77 eV. Our DFT code is version 0.2.0, and VASP is version 6.6.1, in our patched build r10. PET-MAD gives forces in two ways, as the gradient of its energy and by a quicker direct prediction, which needn't agree with it. This cell was quenched with the gradient, and the glasses in the method's own check against measurements with the direct forces. The optical permittivity is from r²SCAN in VASP.", "check_against_measurements": {"summary": "Barriers for holes were compared with 18 photoemission values from three groups, mostly of simple oxides on GaN. A change of insulator within one group's values was 0.63 eV off, against 1.03 eV for predicting no change, but among the metal oxides alone it was hardly better than predicting no change. Barriers for electrons failed the same check (1.6 eV off, no better than no change), and oxynitrides, the interface's own dipole and the other properties are unchecked.", "properties": {"barrier for holes": {"bar": "missed, with an error in a change of 0.63 eV, where 0.5 was allowed and predicting no change gives 1.03", "least_change_taken_as_resolved": "0.65 eV"}}, "failed": {"barrier for electrons": "an error in a change of 1.63 eV, against a bar of 0.50 and 1.60 for predicting no change"}}, "known_limit": "Against 12 measured cases on GaN and SiC, ten of this method's conduction edges were within about 0.8 eV, as often high as low. MgO's was about 3 eV too low, and that of an oxide of Al and Ti 1.5 eV too high. So a change in the barrier for electrons between insulators was no better than predicting none.", "caveats": ["By our own rule, a cell is partly crystallised if its cations' strongest Bragg peak is over half a perfect crystal's. Glassy ones have 0.15 to 0.4 of it, and some lie between.", "The hybrid's gaps of these glasses can miss those of real films by about 2 eV either way. Silica's is 9.9 eV against a measured 8.9 (Afanas'ev and Stesmans, 2000), and MgO's barriers on GaN are 2.3 eV for holes and 0.1 for electrons, against a measured 1.2 and 2.8 (Supardan and colleagues, 2019)."], "quench_ps": 14.7, "partly_crystallised": false, "density_g_cm3": 3.461, "optical_permittivity_zz": 4.372, "gap_ev": {"r2scan": 3.444, "hse06": 4.62, "dielectric_dependent_pbe0": 5.185, "dielectric_dependent_pbe0_with_vibrations": 5.037}, "cations": {"Ti": {"anions_around": 5.125, "median_bond_angstrom": 1.897}, "Y": {"anions_around": 7.0, "median_bond_angstrom": 2.304}}, "largest_force_left_ev_angstrom": 0.024, "structure_from_learned_potential": {"lattice_angstrom": [[11.282, 0.0, 0.0], [0.0, 11.282, 0.0], [0.0, 0.0, 11.282]], "sites_fractional": [["Ti", 0.2827, 0.5871, 0.1076], ["O", 0.3405, 0.7261, 0.0236], ["O", 0.3019, 0.3213, 0.7432], ["Ti", 0.0047, 0.1408, 0.3778], ["O", 0.3185, 0.6565, 0.2499], ["O", 0.1647, 0.5097, 0.3842], ["O", 0.6837, 0.1061, 0.4492], ["Y", 0.4368, 0.8197, 0.1994], ["O", 0.9691, 0.0026, 0.7923], ["O", 0.8639, 0.6755, 0.1298], ["O", 0.2815, 0.7294, 0.5057], ["O", 0.4606, 0.3296, 0.2234], ["O", 0.0621, 0.2455, 0.664], ["O", 0.2633, 0.9048, 0.1992], ["Ti", 0.7542, 0.3012, 0.9507], ["Ti", 0.9014, 0.1931, 0.1262], ["Y", 0.117, 0.4089, 0.5535], ["O", 0.9593, 0.5958, 0.9033], ["Ti", 0.124, 0.87, 0.2597], ["Ti", 0.3032, 0.1789, 0.8282], ["O", 0.8136, 0.3254, 0.0988], ["Ti", 0.394, 0.4411, 0.6937], ["Ti", 0.6082, 0.0989, 0.7504], ["O", 0.3016, 0.5705, 0.8159], ["O", 0.1348, 0.6261, 0.0323], ["O", 0.5088, 0.7204, 0.8657], ["O", 0.3096, 0.0277, 0.9501], ["Ti", 0.0873, 0.0894, 0.7053], ["O", 0.7405, 0.4593, 0.8735], ["O", 0.9881, 0.4905, 0.2389], ["O", 0.1319, 0.4139, 0.933], ["O", 0.7647, 0.9059, 0.989], ["Ti", 0.99, 0.7145, 0.036], ["Ti", 0.9885, 0.6056, 0.3536], ["O", 0.8037, 0.8868, 0.4869], ["Y", 0.5834, 0.552, 0.9583], ["O", 0.0787, 0.7378, 0.3487], ["O", 0.728, 0.6952, 0.8724], ["O", 0.6505, 0.5263, 0.202], ["Ti", 0.1073, 0.3857, 0.2496], ["Ti", 0.6703, 0.8004, 0.453], ["O", 0.3018, 0.4936, 0.5686], ["Ti", 0.5477, 0.4455, 0.3006], ["Ti", 0.72, 0.6703, 0.2049], ["Ti", 0.3027, 0.5938, 0.4213], ["Y", 0.1824, 0.1158, 0.0758], ["O", 0.4607, 0.1884, 0.4179], ["Ti", 0.1302, 0.5542, 0.8597], ["O", 0.783, 0.5081, 0.6641], ["O", 0.7292, 0.2889, 0.5973], ["Ti", 0.8277, 0.5931, 0.8132], ["Ti", 0.7973, 0.0386, 0.5392], ["Ti", 0.4386, 0.327, 0.0569], ["O", 0.527, 0.1107, 0.6158], ["Ti", 0.4661, 0.0406, 0.9707], ["O", 0.4644, 0.1548, 0.8415], ["O", 0.4139, 0.4961, 0.0482], ["O", 0.6763, 0.6722, 0.5459], ["O", 0.961, 0.8289, 0.9158], ["O", 0.9904, 0.0532, 0.0563], ["O", 0.5525, 0.8863, 0.5118], ["O", 0.9071, 0.3072, 0.872], ["O", 0.6234, 0.7724, 0.2976], ["O", 0.3397, 0.8362, 0.7374], ["O", 0.6681, 0.2482, 0.8053], ["O", 0.2458, 0.0795, 0.7057], ["O", 0.5807, 0.9691, 0.8521], ["O", 0.6428, 0.3597, 0.3884], ["O", 0.3085, 0.2592, 0.985], ["Ti", 0.6609, 0.3871, 0.7095], ["O", 0.0857, 0.2843, 0.3934], ["O", 0.9545, 0.0924, 0.5245], ["O", 0.1016, 0.909, 0.6401], ["O", 0.5201, 0.3581, 0.6108], ["O", 0.0425, 0.8341, 0.1295], ["O", 0.0812, 0.0181, 0.3147], ["O", 0.5162, 0.905, 0.0486], ["O", 0.7476, 0.0358, 0.6903], ["O", 0.5861, 0.3477, 0.9992], ["O", 0.0671, 0.4715, 0.7317], ["O", 0.0528, 0.2577, 0.1492], ["O", 0.4869, 0.1464, 0.0946], ["O", 0.1246, 0.1698, 0.8659], ["O", 0.5291, 0.4854, 0.779], ["Ti", 0.4709, 0.0218, 0.4729], ["Ti", 0.0122, 0.8187, 0.7554], ["O", 0.4679, 0.9947, 0.3052], ["O", 0.9702, 0.5389, 0.5043], ["O", 0.6253, 0.7132, 0.0772], ["O", 0.8766, 0.1534, 0.2801], ["Ti", 0.6062, 0.2481, 0.5004], ["O", 0.1312, 0.7262, 0.7914], ["Ti", 0.8923, 0.9976, 0.9427], ["Ti", 0.4293, 0.1527, 0.2574], ["Ti", 0.2603, 0.8612, 0.604], ["Ti", 0.0523, 0.3208, 0.8244], ["O", 0.2795, 0.1631, 0.2336], ["O", 0.4549, 0.5381, 0.3919], ["O", 0.3237, 0.9729, 0.5078], ["O", 0.2297, 0.4389, 0.1691], ["Ti", 0.6327, 0.8305, 0.946], ["O", 0.898, 0.7101, 0.6843], ["O", 0.7994, 0.1368, 0.9832], ["Ti", 0.3528, 0.7232, 0.8582], ["Ti", 0.8305, 0.6217, 0.5576], ["O", 0.8298, 0.6578, 0.376]]}, "structure_after_r2scan": {"lattice_angstrom": [[11.218, -0.067, 0.047], [-0.067, 11.247, -0.236], [0.047, -0.236, 11.441]], "sites_fractional": [["Ti", 0.2827, 0.5841, 0.1109], ["O", 0.3371, 0.7224, 0.0291], ["O", 0.3099, 0.319, 0.7478], ["Ti", 0.9882, 0.1514, 0.3561], ["O", 0.3288, 0.6455, 0.2536], ["O", 0.1666, 0.5101, 0.3846], ["O", 0.6698, 0.1011, 0.4456], ["Y", 0.4446, 0.8139, 0.202], ["O", 0.9709, 0.9949, 0.7906], ["O", 0.8705, 0.6927, 0.1357], ["O", 0.2865, 0.7246, 0.5085], ["O", 0.4614, 0.333, 0.2257], ["O", 0.0732, 0.2301, 0.6607], ["O", 0.2727, 0.8865, 0.2431], ["Ti", 0.7513, 0.302, 0.9441], ["Ti", 0.8907, 0.1988, 0.1169], ["Y", 0.1139, 0.407, 0.549], ["O", 0.9601, 0.5989, 0.9036], ["Ti", 0.1222, 0.8747, 0.2655], ["Ti", 0.3087, 0.1825, 0.8331], ["O", 0.8157, 0.3367, 0.0866], ["Ti", 0.3947, 0.4402, 0.6909], ["Ti", 0.6038, 0.0956, 0.7487], ["O", 0.2995, 0.5671, 0.8169], ["O", 0.1317, 0.6176, 0.0357], ["O", 0.5011, 0.7187, 0.8687], ["O", 0.3062, 0.0227, 0.9586], ["Ti", 0.1006, 0.0807, 0.7149], ["O", 0.7396, 0.4594, 0.8704], ["O", 0.984, 0.4976, 0.2426], ["O", 0.1285, 0.4069, 0.9287], ["O", 0.7586, 0.9086, 0.9876], ["Ti", 0.9969, 0.7209, 0.0385], ["Ti", 0.9861, 0.6107, 0.3622], ["O", 0.8055, 0.8913, 0.4819], ["Y", 0.5772, 0.551, 0.9525], ["O", 0.0705, 0.7468, 0.3513], ["O", 0.7237, 0.695, 0.8717], ["O", 0.6556, 0.5265, 0.2021], ["Ti", 0.1019, 0.3924, 0.2513], ["Ti", 0.6771, 0.7943, 0.4542], ["O", 0.3013, 0.4861, 0.5673], ["Ti", 0.556, 0.447, 0.3018], ["Ti", 0.7174, 0.675, 0.1941], ["Ti", 0.3098, 0.5886, 0.4235], ["Y", 0.1737, 0.121, 0.0747], ["O", 0.4576, 0.1911, 0.4182], ["Ti", 0.1282, 0.5488, 0.8647], ["O", 0.7832, 0.5094, 0.6655], ["O", 0.7321, 0.2887, 0.5904], ["Ti", 0.827, 0.5931, 0.8157], ["Ti", 0.7887, 0.0441, 0.5339], ["Ti", 0.44, 0.3261, 0.0615], ["O", 0.5236, 0.1098, 0.618], ["Ti", 0.4629, 0.0376, 0.9744], ["O", 0.4666, 0.1527, 0.8523], ["O", 0.4135, 0.4931, 0.0491], ["O", 0.6807, 0.6818, 0.5609], ["O", 0.9587, 0.8325, 0.9216], ["O", 0.9811, 0.0587, 0.0485], ["O", 0.5564, 0.885, 0.5039], ["O", 0.903, 0.3015, 0.8579], ["O", 0.627, 0.7681, 0.2978], ["O", 0.345, 0.8312, 0.7395], ["O", 0.6624, 0.2508, 0.7966], ["O", 0.26, 0.0714, 0.7152], ["O", 0.5763, 0.9634, 0.8501], ["O", 0.649, 0.3577, 0.3842], ["O", 0.3069, 0.2578, 0.9907], ["Ti", 0.6624, 0.3859, 0.7059], ["O", 0.0742, 0.2919, 0.3883], ["O", 0.9356, 0.1066, 0.4968], ["O", 0.1126, 0.901, 0.6489], ["O", 0.5206, 0.3573, 0.6059], ["O", 0.0725, 0.8408, 0.1182], ["O", 0.073, 0.0315, 0.2926], ["O", 0.5135, 0.9039, 0.0489], ["O", 0.7462, 0.0412, 0.6873], ["O", 0.5858, 0.3481, 0.9976], ["O", 0.0668, 0.4647, 0.7318], ["O", 0.0444, 0.2582, 0.1547], ["O", 0.4898, 0.1475, 0.0969], ["O", 0.1267, 0.1674, 0.8651], ["O", 0.5304, 0.4873, 0.774], ["Ti", 0.478, 0.0222, 0.4678], ["Ti", 0.0208, 0.8167, 0.7671], ["O", 0.4756, 0.9972, 0.3011], ["O", 0.9741, 0.5433, 0.5094], ["O", 0.6206, 0.7111, 0.0753], ["O", 0.855, 0.1595, 0.2631], ["Ti", 0.6056, 0.2523, 0.4946], ["O", 0.141, 0.7303, 0.8157], ["Ti", 0.8849, 0.9964, 0.9364], ["Ti", 0.4302, 0.1518, 0.2578], ["Ti", 0.2723, 0.8607, 0.6069], ["Ti", 0.0502, 0.3157, 0.815], ["O", 0.2804, 0.1565, 0.2294], ["O", 0.4661, 0.539, 0.3996], ["O", 0.3311, 0.971, 0.5095], ["O", 0.2249, 0.4362, 0.1665], ["Ti", 0.6242, 0.8322, 0.9404], ["O", 0.9061, 0.71, 0.6934], ["O", 0.7899, 0.1405, 0.9747], ["Ti", 0.3429, 0.7236, 0.8622], ["Ti", 0.833, 0.6249, 0.5658], ["O", 0.8303, 0.6599, 0.3926]]}, "run_times": ["r²SCAN and HSE06 on the channel's crystal in our DFT code (8 atoms): 8 s on 16 vCPUs (Intel Xeon).", "melt and quench of the insulator on the channel with PET-MAD, 10 runs (286 atoms): 835 to 1,881 s each on 16 vCPUs (AMD EPYC, Intel Xeon).", "r²SCAN relaxation of the stack in our DFT code, 10 runs (382 atoms): 216 to 406 s each on 16 vCPUs (AMD EPYC, Intel Xeon).", "melt, quench and vibrations of the glass with PET-MAD, on its energy's gradient, 6 runs (106 atoms): 2,043 to 2,252 s each on 4 vCPUs (Intel Xeon).", "r²SCAN relaxation of the glass in our DFT code, 6 runs (106 atoms): 168 to 491 s each on 16 vCPUs (AMD EPYC, Intel Xeon).", "levels of the glass in our DFT code, once with HSE06 and twice with dielectric-dependent PBE0, 6 runs (106 atoms): 276 to 435 s each on 16 vCPUs (AMD EPYC)."]}